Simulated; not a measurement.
{"formula": "Ti6Co5", "space_group": "Cmmm", "property": "magnetocrystalline anisotropy and orbital moments", "method": {"name": "r²SCAN with spin–orbit coupling, in the projected form, by second variation, summed by tetrahedra", "program": "dft", "known_error": "On 20 ferromagnetic metals in our tests, given their measured structures and orders, it had the measured easy direction for 16 and the anisotropy constant within a factor of two for 10, but another order can reverse its sign. r²SCAN has no unique form for spins that can tilt. On 60 random magnets with small cells, in the DFT code but with smearing, older PAW data and coarser k-meshes, the spin–orbit part in its multicollinear form, which we trust less, differed from the projected form's by a median of 21%, and had the other sign for 6. In the projected form, second variation came within 10% of self-consistent runs for 56 of the 58 of those that had both."}, "notes": ["The anisotropy is for 0 K, and includes the dipolar energy. We haven't tested the orbital moments against measurements.", "An element's sites are numbered as they come in the structure.", "The remaining notes are on the crystal's structure and ground state.", "r²SCAN puts the magnetic metals Cr, Fe and Co too low in energy beside many of their compounds, so one that has been made can seem unstable, most of all where that element is among its competing phases.", "r²SCAN can give a metal moments that are too large, or that the real one lacks, and can choose the wrong order."], "structure": {"cell": {"a": 4.176, "b": 12.497, "c": 5.913}, "sites": [["Ti", "4k", 0, 0, 0.2601], ["Ti", "8n", 0, 0.3384, 0.2547], ["Co", "2b", 0.5, 0, 0], ["Co", "4i", 0, 0.1686, 0], ["Co", "4j", 0, 0.1715, 0.5]], "relaxed_in": "r²SCAN", "starting_structure": "a calculated one from the Alexandria database"}, "values": {"anisotropy_constant_MJ_per_m3": 0.014, "anisotropy_energy_meV_per_magnetic_atom": 0.0027, "easy_axis": "c", "hard_axis": "b", "direction_is_clear_of_the_k_point_error": true, "spin_magnetisation_T": 0.19, "orbital_moments_μB": {"spins along c": {"Ti1": -0.011, "Ti2": -0.011, "Co1": 0.042, "Co2": 0.042, "Co3": 0.03}, "spins along a": {"Ti1": -0.014, "Ti2": -0.01, "Co1": 0.037, "Co2": 0.042, "Co3": 0.035}}}, "ground_state": {"method": "r²SCAN", "program": "dft", "energy_above_hull_meV_per_atom": 101, "magnetic_order": "ferromagnetic"}, "notes_on_the_results": {"notes": ["Spin–orbit coupling is added to the collinear state by second variation. In r²SCAN the spin moments within atomic spheres are Ti1 −0.37, Ti2 −0.31, Co1 1.21, Co2 1.38, Co3 1.04 μB. The magnetic atoms are taken to be those of Co1, Co2 and Co3.", "The easiest direction is c. Spins along a cost 0.0027 meV per magnetic atom more, and along b, the hardest, 0.0067. The barrier between the first two is K = 0.0138 MJ/m³, to within about 0.0035 from the k-points and how they are summed.", "In meV per magnetic atom, the energy along a less that along c is made of +0.0045 from spin–orbit coupling in second variation with smearing, +0.0000 from removing the smearing and −0.0018 from the dipolar fields between the atoms (without a sample's shape). Half the change in each element's spin–orbit energy is Ti +0.0024, Co +0.0020. That splits what two elements cause together equally between them, and would add up to the first part if second order were exact.", "Orbital moments are means over a site's atoms, projected on orthogonalised (Löwdin) atomic orbitals, in second variation, and positive where parallel to the atom's spin.", "The anisotropy field 2|K|/M would be 0.179 T and the hardness 0.68, but no field, magnetic hardness or energy product is given as a value where μ₀M is under 0.2 T.", "The dipolar part is summed over the spin density of the run without spin–orbit coupling. It leaves out each atom's field on itself, taking an atom to be all the points that lie nearest to it. With touching spheres as the atoms, it would be −0.0019 meV per magnetic atom, in place of −0.0018.", "In its projected form, r²SCAN sees the spin density only along the direction that is being tested, so a tilt of the spins away from that direction has no exchange field.", "The finest k-mesh has 2,400 points. The directions' energies are summed on it by tetrahedra, which have no smearing but converge more slowly with the k-mesh. The density, the spin and orbital moments and the elements' shares have a Gaussian smearing of 0.1 eV. The PAW data and the cutoff, of 561 eV, are the defaults of the DFT code."]}, "run_times": {"this_property": ["r²SCAN single point (11 atoms, 300 k-points, spin-polarised): 42 s on 4 vCPUs (Intel Xeon).", "NumPy and SciPy, dipolar sum over the spin density: 6 s on 4 vCPUs (Intel Xeon).", "r²SCAN single point with force-theorem magnetic anisotropy, continued from the converged state (11 atoms, 300 k-points, 2,400-point k-mesh for the non-self-consistent bands, spin-polarised): 7.7 min on 4 vCPUs (Intel Xeon).", "Together these used 34 vCPU-minutes."]}}